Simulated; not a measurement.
{"property": "core-level binding energies and their shifts (XPS)", "surface": "bare Cu(111)", "species": "SiPh(OMe)3 (trimethoxy(phenyl)silane), adsorbed whole. 1 of its O is bonded to 1 Cu of the surface.", "structure_from": "r²SCAN+rVV10 in our DFT code relaxed it, after a search with a learned potential. It's the lowest structure found in which the adsorbate stays whole, and its reactions, which may lead lower, weren't searched for. In that functional it lies at -1.49 eV from the clean slab and the free adsorbate.", "series": ["Core levels after adsorption of SiPh(OMe)3 on the close-packed faces of bare metals, changing the metal", "Core levels after adsorption of SiPh(OMe)3 on the metals, nitrides and oxides that meet in selective deposition, changing the surface"], "slab": "The slab was cut from the bulk crystal, with 4 atomic layers. The lowest 2 are held at the bulk's places. Its pattern was then repeated in a wider cell. Here its cell has 108 Cu, Si, 9 C, 14 H and 3 O in all, on 1.48 nm², which makes 0.67 of the added species per nm².", "definition": "A binding energy is the energy that takes one electron out of that atom's core shell, with the other electrons relaxed and the nuclei held, as in the main line of an X-ray photoelectron spectrum (XPS). It counts from the Fermi level. For a shift from a gas, the clean face's work function is added. A shift is this line less the other, so that a positive one is a higher binding energy. Its initial-state part is the change in the depth of the shell's Kohn–Sham level without a hole, and its final-state part is the rest, which is negative where the hole is better screened. Satellites, multiplets and vibrations are left out.", "method": "Plane-wave PAW DFT in VASP 6.6.1, in r²SCAN, RPBE and PBEsol, all on that one structure, with a cutoff of 450 eV, real-space projectors, Gaussian smearing of 0.15 eV, a shifted 3×3 mesh, and the Coulomb kernel cut off across the vacuum. The PAW files are Cu, Si_GW, C, H and O. Each energy is the difference of two self-consistent total energies, with and without the hole (ΔSCF). The hole is spherical and has no spin, and the rest of the core is frozen. The runs have no spin. The electron goes to the Fermi level. Our own classical correction, for a charge and its mirror image with the calculated dipole, takes out the repulsion of the hole's periodic images. Charges are Bader's, from critic2, and count the hole's own. They're only a rough guide to a shift, since a hole makes its atom's basin swell, and the border between two atoms of one element moves easily. So a species' gain of Bader electrons overstates what the hole draws from the slab, most of all where its atom is bonded to the surface. A bond here is a distance within about 0.4 Å of the sum of two covalent radii.", "scale": "The calculation gives only differences, so each functional is made to match one measured line of each element, which no shift depends on: Si 2p3/2 at 107.1 eV in SiH4 gas (our estimate from the 107.3 eV that Ozaki et al., 2016 give for Si 2p, which we take for the doublet's centre); O 1s at 539.9 eV in H2O gas (as given by Ozaki et al., 2016); C 1s at 290.84 eV in CH4 gas (as given by Wang and Chong, 2025); Cu 2p3/2 at 932.7 eV from the Fermi level in copper (as given by the X-Ray Data Booklet).", "known_errors": "Our lab check was on faces of metals, clean and with atoms or small molecules. r²SCAN missed 19 measured shifts of the substrate's own top atoms by 0.07 eV on average, or 20% of their mean size (RPBE by 0.06 eV and PBEsol by 0.06 eV), and by 0.1 at most, and had the right sign in 15 of the 15 of 0.2 eV or more. It missed 34 binding energies by 0.20 eV on average, or 0.05% (RPBE by 0.26 eV and PBEsol by 0.27 eV), and by 0.7 at most. In a change of those from one species or surface to another it missed by 0.29 eV, or 23% of the changes' mean size. That met our own marks. It had no case like this one, with such a species on this sort of substrate, so these values' errors may be larger. On the molecules by which we chose the PAW files, r²SCAN's shifts differed on average from those of all-electron PySCF, whose whole core relaxes, by 0.18 eV for Si (7%; 6 molecules; 0.11 eV in the final-state part alone), 0.03 eV for O (2%; 8 molecules; 0.05 eV in the final-state part alone), 0.05 eV for C (1%; 10 molecules; 0.03 eV in the final-state part alone) and 0.09 eV for Cu (16%; 3 molecules; 0.10 eV in the final-state part alone). In tests on Al, Cu or Ru, a line moved by 0.02 eV on average and 0.07 at most with the holes twice as far apart, at the same coverage (6 holes, in PBEsol); by 0.01 eV on average and 0.02 at most with a finer k-mesh (6 holes, in PBEsol); by 0.04 eV on average and 0.14 at most with a cutoff of 600 eV and exact projectors (6 holes, in r²SCAN). At the top of a tall species the holes' distance moved one by 0.11 eV. No thicker slab of a metal was tested. No shift of a surface species from a free molecule was checked against measurements, and such a one also has the error of the face's vacuum level. The lines are for this coverage, and include the field of the species in the other cells. In three PBEsol tests outside metals, a quarter of the coverage moved a line by 0.14 to 0.37 eV, or 14 to 27% of the species' change to the vacuum level. A line also depends on its structure: bonds 0.02 Å shorter moved one molecule's Hf 4f by 0.22 eV.", "substrate": {"about": "Its own lines are of a hole in a supercell of 64 atoms of the bulk crystal, at the slab's calculated lattice. The scales' crystals have lattices of their own, so even a pure metal's line can differ a little from the one that sets its scale.", "binding_energy_eV": {"Cu 2p3/2": {"r²SCAN": 932.8, "RPBE": 932.81, "PBEsol": 932.81}}, "clean_face's_work_function_eV": {"r²SCAN": 4.85, "RPBE": 4.61, "PBEsol": 4.92}, "work_function_with_the_species_in_r²SCAN_eV": 3.49}, "lines": [{"line": "Si 2p3/2", "atom": "Si1", "which_is": "Si in SiPh(OMe)3, bonded to 3 O and C", "atoms_like_it_with_itself": 1, "bond_lengths_ang": {"O": [1.63, 1.63, 1.64], "C": [1.84]}, "height_over_the_clean_face's_outermost_heavy_atom_ang": 3.0, "binding_energy_eV": {"r²SCAN": 102.43, "RPBE": 102.3, "PBEsol": 102.17}, "shifts": [{"from": "free SiPh(OMe)3's Si bonded to 3 O and C", "eV": {"r²SCAN": 0.16, "RPBE": -0.04, "PBEsol": 0.08}, "initial-state_part_in_r²SCAN_eV": 2.0, "final-state_part_in_r²SCAN_eV": -1.84}], "in_r²SCAN": {"bader_charge_without_and_with_the_hole_e": [3.1, 2.93], "species'_gain_of_bader_electrons_with_the_hole": 0.56, "correction_for_the_hole's_images_already_included_eV": -0.04}}, {"line": "O 1s", "atom": "O2", "which_is": "O in SiPh(OMe)3, bonded to C and Si, and to Cu of the surface", "atoms_like_it_with_itself": 1, "bond_lengths_ang": {"C": [1.44], "Si": [1.63], "surface Cu": [2.33]}, "height_over_the_clean_face's_outermost_heavy_atom_ang": 2.4, "binding_energy_eV": {"r²SCAN": 532.82, "RPBE": 532.74, "PBEsol": 532.79}, "shifts": [{"from": "free SiPh(OMe)3's O bonded to C and Si", "eV": {"r²SCAN": -0.14, "RPBE": -0.35, "PBEsol": -0.21}, "initial-state_part_in_r²SCAN_eV": 2.09, "final-state_part_in_r²SCAN_eV": -2.23}], "in_r²SCAN": {"bader_charge_without_and_with_the_hole_e": [-1.4, -0.82], "species'_gain_of_bader_electrons_with_the_hole": 0.41, "correction_for_the_hole's_images_already_included_eV": -0.03}}, {"line": "C 1s", "atom": "C3", "which_is": "C in SiPh(OMe)3, bonded to 2 C and Si", "atoms_like_it_with_itself": 1, "bond_lengths_ang": {"C": [1.41, 1.41], "Si": [1.84]}, "height_over_the_clean_face's_outermost_heavy_atom_ang": 2.6, "binding_energy_eV": {"r²SCAN": 284.19, "RPBE": 284.15, "PBEsol": 284.27}, "shifts": [{"from": "free SiPh(OMe)3's C bonded to 2 C and Si", "eV": {"r²SCAN": -0.57, "RPBE": -0.76, "PBEsol": -0.59}, "initial-state_part_in_r²SCAN_eV": 1.96, "final-state_part_in_r²SCAN_eV": -2.53}], "in_r²SCAN": {"bader_charge_without_and_with_the_hole_e": [-0.71, -1.58], "species'_gain_of_bader_electrons_with_the_hole": 0.79, "correction_for_the_hole's_images_already_included_eV": -0.01}}, {"line": "O 1s", "atom": "O4", "which_is": "O in SiPh(OMe)3, bonded to C and Si", "atoms_like_it_with_itself": 2, "bond_lengths_ang": {"C": [1.42], "Si": [1.63]}, "height_over_the_clean_face's_outermost_heavy_atom_ang": 4.6, "doubt": "With a hole in every cell the work function is under 2 eV, so the species probably draws too many electrons. In one such test, putting the holes twice as far apart cut those by 30%, and the line by 0.11 eV. The hole draws much of an electron from the slab, although it lies over 4 Å above the surface. That state may be weak in a spectrum, whose main line would then lie higher.", "binding_energy_eV": {"r²SCAN": 533.2, "RPBE": 533.1, "PBEsol": 533.12}, "shifts": [{"from": "free SiPh(OMe)3's O bonded to C and Si", "eV": {"r²SCAN": 0.27, "RPBE": 0.05, "PBEsol": 0.15}, "initial-state_part_in_r²SCAN_eV": 1.77, "final-state_part_in_r²SCAN_eV": -1.5}], "in_r²SCAN": {"bader_charge_without_and_with_the_hole_e": [-1.39, -0.8], "species'_gain_of_bader_electrons_with_the_hole": 0.56, "range_of_the_like_atoms'_initial-state_shifts_from_this_one_eV": [0.0, 0.31], "correction_for_the_hole's_images_already_included_eV": -0.14}}, {"line": "C 1s", "atom": "C5", "which_is": "C in SiPh(OMe)3, bonded to 3 H and O", "atoms_like_it_with_itself": 3, "bond_lengths_ang": {"H": [1.09, 1.09, 1.09], "O": [1.44]}, "height_over_the_clean_face's_outermost_heavy_atom_ang": 3.1, "binding_energy_eV": {"r²SCAN": 286.67, "RPBE": 286.59, "PBEsol": 286.46}, "shifts": [{"from": "free SiPh(OMe)3's C bonded to 3 H and O", "eV": {"r²SCAN": -0.61, "RPBE": -0.82, "PBEsol": -0.7}, "initial-state_part_in_r²SCAN_eV": 1.5, "final-state_part_in_r²SCAN_eV": -2.11}], "in_r²SCAN": {"bader_charge_without_and_with_the_hole_e": [0.41, -0.63], "species'_gain_of_bader_electrons_with_the_hole": 0.43, "range_of_the_like_atoms'_initial-state_shifts_from_this_one_eV": [-0.07, 0.2], "correction_for_the_hole's_images_already_included_eV": -0.04}}, {"line": "C 1s", "atom": "C6", "which_is": "C in SiPh(OMe)3, bonded to H and 2 C", "atoms_like_it_with_itself": 5, "bond_lengths_ang": {"H": [1.09], "C": [1.4, 1.4]}, "height_over_the_clean_face's_outermost_heavy_atom_ang": 2.7, "binding_energy_eV": {"r²SCAN": 284.35, "RPBE": 284.27, "PBEsol": 284.34}, "shifts": [{"from": "free SiPh(OMe)3's C bonded to H and 2 C (the mean of 5 such atoms, at 290.14 eV in r²SCAN, which lie from 290.06 to 290.19)", "eV": {"r²SCAN": -0.94, "RPBE": -1.15, "PBEsol": -0.96}, "initial-state_part_in_r²SCAN_eV": 1.88, "final-state_part_in_r²SCAN_eV": -2.82}], "in_r²SCAN": {"bader_charge_without_and_with_the_hole_e": [-0.08, -1.28], "species'_gain_of_bader_electrons_with_the_hole": 0.83, "range_of_the_like_atoms'_initial-state_shifts_from_this_one_eV": [-0.12, 0.11], "correction_for_the_hole's_images_already_included_eV": 0.0}}, {"line": "Cu 2p3/2", "atom": "Cu7", "which_is": "surface Cu bonded to 9 Cu, and to O of the species", "atoms_like_it_with_itself": 1, "bond_lengths_ang": {"Cu": "2.52 to 2.57", "species O": [2.33]}, "height_over_the_clean_face's_outermost_heavy_atom_ang": 0.1, "binding_energy_eV": {"r²SCAN": 932.52, "RPBE": 932.51, "PBEsol": 932.5}, "shifts": [{"from": "the substrate's own line", "eV": {"r²SCAN": -0.28, "RPBE": -0.3, "PBEsol": -0.31}, "initial-state_part_in_r²SCAN_eV": -0.38, "final-state_part_in_r²SCAN_eV": 0.1}], "in_r²SCAN": {"bader_charge_without_and_with_the_hole_e": [0.1, 0.6], "correction_for_the_hole's_images_already_included_eV": 0.0}}], "agreement_of_the_functionals": {"shifts_whose_sign_they_agree_on": 5, "shifts_whose_sign_they_disagree_on": 0, "other_shifts_within_0.1_eV_of_zero_in_one_or_more": 2, "their_mean_span": "0.18 eV, or 42% of the shifts' mean size"}, "clean_face's_top_atoms'_binding_energies_in_r²SCAN_eV": ["Cu bonded to 9 Cu, 0.0 Å deep: 932.48", "Cu bonded to 12 Cu, 2.0 Å deep: 932.77"], "structure": {"about": "In Å, with z along the outward normal. The atoms with lines are numbered, and the rest of the species and the slab's nearest atoms follow.", "cell_ang": [[13.081, 0.0, 0.0], [-6.541, 11.329, 0.0], [0.0, 0.0, 23.0]], "atoms": ["Si1 0.00 0.00 0.00", "O2 -0.71 -1.34 -0.62", "C3 1.79 0.02 -0.43", "O4 -0.22 -0.11 1.62", "C5 -1.82 2.01 0.03", "C6 4.61 0.02 -0.36", "Cu7 -0.65 -1.26 -2.94", "C 2.52 -1.19 -0.41", "C 3.92 -1.19 -0.39", "C 3.92 1.23 -0.39", "C 2.52 1.23 -0.42", "H 1.99 -2.14 -0.38", "H 4.46 -2.13 -0.34", "H 5.70 0.02 -0.31", "H 4.46 2.17 -0.35", "H 1.99 2.18 -0.40", "O -0.65 1.41 -0.54", "H -1.83 3.06 -0.27", "H -2.72 1.52 -0.36", "H -1.80 1.92 1.12", "C -1.64 -2.20 0.05", "H -1.44 -3.22 -0.29", "H -2.66 -1.93 -0.25", "H -1.52 -2.13 1.13", "C 0.46 0.74 2.54", "H 1.52 0.49 2.58", "H 0.36 1.79 2.26", "H 0.01 0.59 3.52", "Cu -0.64 1.31 -2.96", "Cu -0.63 -3.78 -3.04", "Cu -2.84 -2.50 -3.05", "Cu -1.35 -2.48 -5.05", "Cu -1.34 0.03 -5.02", "Cu -2.85 0.02 -3.05", "Cu 1.54 0.02 -2.96", "Cu 0.82 -1.22 -5.02", "Cu 1.56 -2.53 -3.05", "Cu -9.32 1.33 -2.99", "Cu -2.78 10.05 -3.00", "Cu 1.56 2.57 -3.05", "Cu -7.16 0.02 -3.03", "Cu -2.83 2.55 -3.05", "Cu -7.15 2.56 -3.04", "Cu -0.61 8.81 -3.04", "Cu -0.63 3.82 -3.04", "Cu -2.80 -7.50 -3.03", "Cu -2.80 7.54 -3.04", "Cu -5.00 1.29 -3.02", "Cu -2.81 5.05 -3.02", "Cu -2.81 -5.01 -3.02", "Cu -3.53 -1.23 -5.07", "Cu 0.83 -3.75 -5.07"]}, "run_times": ["the ground state of a slab in VASP, in PBEsol and then RPBE and then r²SCAN (135 atoms): 3,727 s on 16 vCPUs (AMD EPYC).", "a core hole of a slab in VASP, in PBEsol and then RPBE and then r²SCAN, 7 runs (135 atoms): 4,914 to 8,021 s each on 16 vCPUs (AMD EPYC, Intel Xeon)."]}